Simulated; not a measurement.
{"film": "amorphous In–Ga oxide (In:Ga = 3:1)", "defect": "one added H", "method": "Plane-wave PAW DFT in VASP 6.6.1, with the potentials In_d, Ga_d_GW, Zn, O and H, at 450 eV, in a periodic amorphous cell of about 72 metal atoms, made self-consistent at the one k-point (¼, ¼, ¼). Each run begins with a rough one in PBEsol, which in a charged cell gives a BRMIX warning, as it starts from neutral atoms. Every run is a single point at a structure that r²SCAN relaxed in our DFT code, in a cell that a learned potential had quenched. A defect's structure is a minimum from a search about one site. It needn't be the lowest there, nor its charge the stable one. The cell has one defect for about 100 O, and a uniform background cancels any charge. Its O are matched to the perfect film's by the least movement, which also names any vacant site, and a distance from the defect is from the nearest of that site and its H. r²SCAN and LAK are meta-GGAs, and HSE06 is a screened hybrid. A quadrupole coupling, as NMR sees it, is C_Q = eQV_zz/h, where V_zz is the largest principal value in size of the electric field gradient at the nucleus, with the atoms at rest and no spin. η is that tensor's asymmetry, from 0 to 1, and near 1 the sign of C_Q means little. Q is 2.85783 for ²H, −25.58 for ¹⁷O, 772 for ¹¹⁵In, 107 for ⁷¹Ga and 122 for ⁶⁷Zn, in mb (Pyykkö, Mol. Phys. 116, 1328, 2018), the last good to 8%. The cores are frozen, so their polarisation is left out. The atoms described are any H, any hydroxyl's O, the nearest metal to any H on metal and, where electrons are trapped, the nearby metal or pair of metals whose spheres gain most s electrons in r²SCAN. Beside an H, those must also match the metals that hold the electrons in our DFT code. If that leaves no O or no metal, the most changed one is added, which is that within 4 Å whose 1s level the defect moves most, up or down. In, Ga and Zn count as bonded to O within 2.65, 2.35 and 2.5 Å, and to H within 2.45, 2.2 and 2.25, and H to O within 1.3.", "film's_making": "The film is modelled by 8 cubic, periodic and stoichiometric cells of 180 atoms, with no surface and no hydrogen of their own. A learned potential cooled each from a melt, at 10 K/ps from 1,900 to 700 K, at no pressure. r²SCAN relaxed the cells to zero pressure, though a cube keeps a shear stress of about 1 GPa, and aged them: it put a vacancy (neutral, and +2) or a proton at each O, or a hydride beside each metal atom, relaxed, undid that and relaxed again, and kept any form that was over 0.04 eV lower with no O–O or metal–metal bond. A wider search can still find lower ones. A sputtered or ALD film isn't made so, and its structure may differ.", "known_errors": "Against PySCF's r²SCAN with all electrons in 11 small molecules, the gradients at In, Ga and Zn were on average 10 to 12% too small with the usual potentials, and 2 to 4% with semicore ones, which free the next s and p shells. With either they were about 4% too small at O, and 3% too large at H. In four cells of amorphous InGaZnO₄, semicore potentials raised In's by 10%, Ga's by 9% and Zn's by 4%. No value here is corrected for that. In five defects' cells with the usual potentials, a cutoff of 600 eV or four k-points moved an element's in r²SCAN by under 1% on average. No larger cell was tried, and no second code has repeated a film.", "lab_check": "Against seven measured couplings of Zn, Ga and O in crystalline oxides and hydroxides, r²SCAN's median miss was 20%, which misses our bar of 15%, LAK's 20% and HSE06's 18%. r²SCAN's were 20 to 26% too small at three Ga, 43% at the one Zn, and up to 17% too large at three O. With semicore potentials, which we tried afterwards, its median miss was 18%. We found none at In or H, or in a film.", "series": "Quadrupole couplings: added H atoms in amorphous In–Ga oxide (In:Ga = 3:1)", "cell": {"name": "cell 3, site 103", "atoms_with_no_defect": "In54 Ga18 O108", "side_Å": 13.35, "film's_density_g/cm³": 6.51}, "charge": "−1", "hydrogen_is": "a hydroxyl", "atoms_within_4_Å_of_the_defect_or_described_below,_by_their_numbers_in_this_cell,_xyz_in_Å": "H 180: 0.00 0.00 0.00; O 128: -0.36 -0.81 -0.40; O 153: 1.01 1.68 -0.46; In 45: 0.36 -2.32 0.95; O 103: -0.52 1.41 2.10; O 114: 1.21 -0.79 2.20; In 5: -2.50 -0.23 -0.89; In 12: 1.35 0.48 -2.31; In 10: 1.47 1.56 1.70; In 51: -1.57 2.27 0.41; O 92: 2.67 -0.55 -1.06; O 137: 0.70 -1.33 -3.06; O 167: -1.24 -2.16 2.34; In 14: -0.55 -0.57 3.51; O 122: -2.20 0.45 -2.95; O 73: -2.34 -2.18 -1.90; O 135: 0.23 1.99 -3.26; Ga 54: 2.30 3.00 -0.67; O 91: -0.49 -3.83 -0.27; O 107: 3.43 0.87 1.60; O 127: -3.64 -0.94 1.14; Ga 65: -1.53 2.22 -2.93", "about_this_form": ["In r²SCAN this form's highest filled level lies over the conduction edge or within 0.3 eV of it, so in a larger cell the band may take its electrons.", "Its H is bonded as at charge +1, and metals nearby trap the two further electrons. Except in Ga-rich films with no In, such forms nearly always lie over their site's form at +1 in HSE06, even with the Fermi level at the conduction edge."], "nuclei": [{"nucleus": "²H of atom 180", "is": "a hydroxyl's H", "neighbours_(and_how_many_O_each_metal_has)": "nearest O at 0.967 and 2.02 Å; its O has In at 2.15 Å (6 O), In at 2.27 Å (5 O)", "C_Q_MHz": {"r²SCAN": 0.292, "LAK": 0.292, "HSE06": 0.294}, "η": {"r²SCAN": 0.07, "LAK": 0.07, "HSE06": 0.07}}, {"nucleus": "¹⁷O of atom 128", "is": "a hydroxyl's O", "neighbours_(and_how_many_O_each_metal_has)": "In at 2.15 Å (6 O), In at 2.27 Å (5 O); H at 0.967 Å", "from_the_defect_Å": 0.97, "in_the_perfect_film": "In at 2.11 Å (6 O), In at 2.13 Å (5 O), In at 2.19 Å (5 O)", "moved_from_there_Å": 0.56, "in_the_perfect_film_in_r²SCAN": {"C_Q_MHz": 4.51, "η": 0.73}, "C_Q_MHz": {"r²SCAN": -5.79, "LAK": -6.16, "HSE06": -5.86}, "η": {"r²SCAN": 0.93, "LAK": 0.8, "HSE06": 0.96}}, {"nucleus": "¹¹⁵In of atom 5", "is": "a metal with a share of the trapped electrons", "neighbours": "O at 2.19, 2.20, 2.27, 2.42 and 2.44 Å; nearest metal In at 2.97 Å", "from_the_defect_Å": 2.66, "in_the_perfect_film": "O at 2.11, 2.18, 2.20, 2.22, 2.24 and 2.34 Å; nearest metal Ga at 3.01 Å", "moved_from_there_Å": 0.34, "s_electrons_gained_in_r²SCAN": 0.14, "in_the_perfect_film_in_r²SCAN": {"C_Q_MHz": -160, "η": 0.41}, "C_Q_MHz": {"r²SCAN": -207, "LAK": -226, "HSE06": -230}, "η": {"r²SCAN": 0.36, "LAK": 0.34, "HSE06": 0.34}}, {"nucleus": "¹¹⁵In of atom 51", "is": "a metal with a share of the trapped electrons", "neighbours": "O at 2.15, 2.18, 2.19 and 2.20 Å; nearest metal In at 2.97 Å", "from_the_defect_Å": 2.79, "in_the_perfect_film": "O at 2.07, 2.07, 2.12, 2.28 and 2.34 Å; nearest metal In at 3.18 Å", "moved_from_there_Å": 0.34, "s_electrons_gained_in_r²SCAN": 0.08, "in_the_perfect_film_in_r²SCAN": {"C_Q_MHz": -259, "η": 0.62}, "C_Q_MHz": {"r²SCAN": 250, "LAK": 257, "HSE06": 269}, "η": {"r²SCAN": 0.29, "LAK": 0.22, "HSE06": 0.24}}], "other_atoms_within_4_Å": {"columns": "the atom (and its neighbours), its distance from the defect in Å, C_Q in MHz in the perfect film in r²SCAN, the same here in r²SCAN, LAK and HSE06, and η here in r²SCAN", "rows": ["O 153 (In2Ga, was In3Ga) 2.02 2.68 4.01 3.79 4.23 0.23", "In 45 (6 O, was 5 O) 2.54 -177 -178 -178 -187 0.41", "O 103 (In4) 2.58 3.44 3.16 2.89 3.34 0.62", "O 114 (In4) 2.63 2.96 3.04 2.81 3.25 0.56", "In 12 (5 O) 2.72 254 277 275 290 0.57", "In 10 (6 O) 2.74 -367 -358 -357 -379 0.15", "O 92 (In2Ga) 2.92 4.52 5.13 4.74 5.39 0.28", "O 137 (In3) 3.41 5.73 6.56 6.10 6.88 0.52", "O 167 (In2Ga) 3.41 3.79 4.42 4.00 4.72 0.48", "In 14 (6 O) 3.60 -184 -182 -179 -191 0.87", "O 122 (In2Ga, was In3Ga) 3.71 2.02 3.16 2.90 3.37 0.33", "O 73 (In3Ga) 3.72 1.89 2.47 2.36 2.52 0.36", "O 135 (In2Ga) 3.82 5.45 5.40 4.97 5.65 0.32", "Ga 54 (4 O) 3.84 19.5 18.5 18.6 19.2 0.71", "O 91 (In3Ga) 3.87 -2.51 -1.65 -1.54 -1.71 0.44", "O 107 (In3) 3.89 3.73 3.63 3.36 3.85 0.64", "O 127 (In2Ga2) 3.93 3.28 2.68 2.59 2.84 0.54", "Ga 65 (4 O) 3.98 21.0 -18.2 -18.1 -18.7 0.38"]}, "run_times": ["r²SCAN ground state, with core levels and field gradients, in VASP, 2 runs (180 to 181 atoms): 660 to 881 s each on 16 vCPUs (AMD EPYC, Intel Xeon).", "LAK ground state, with core levels and field gradients, in VASP (181 atoms): 475 s on 16 vCPUs (AMD EPYC).", "HSE06 ground state, with core levels and field gradients, in VASP (181 atoms): 3,410 s on 16 vCPUs (AMD EPYC)."]}